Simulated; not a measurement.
{"formula": "SiP", "space_group": "Cmc2_1", "property": "Seebeck coefficient against doping and temperature", "of": {"carriers": "holes"}, "method": {"name": "Boltzmann equation at a constant relaxation time, on HSE06's bands with spin–orbit coupling, as our own script fitted them to its levels and r²SCAN's", "program": "The DFT code and BoltzTraP2 26.3.1", "known_error": "In our only tests with gaps over 1 eV in r²SCAN, on three oxides and TiCoSb, whose gaps reach 2.2 eV, it fell short of all 14 measured coefficients, typically by a third. Our checks add no k-points between the lines that a note describes, so a value can occasionally be off by several times what they show, above all where many bands cross near an edge, as in a supercell."}, "notes": ["Each mass is that of one parabolic band with as many holes and the same conductivity or Seebeck coefficient.", "The values without an axis are for grains of all orientations side by side.", "While one sign of carrier conducts, the coefficient depends on how the relaxation time changes with energy, and not on its length. The second set of values has scattering in proportion to the density of states, which in doped crystals missed measurements by more, nearly always falling short, and sometimes had the wrong sign.", "The highest power factor is sought among the dopings of 10¹⁷ to 10²¹ per cm³ that give the coefficient the carriers' own sign, and leave the Fermi level within 0.5 eV of the gap.", "Doping only moves the Fermi level in the static crystal's bands, which is crude at 10²¹ per cm³. Phonon drag and polarons are left out, and whether the crystal can be so doped or so heated isn't calculated.", "The remaining notes are on the crystal's structure and ground state.", "The gap in r²SCAN+rVV10 is typically 20 to 30% too narrow, by our tests."], "values": {"net_doping_per_cm3": [1e+18, 1e+19, 1e+20, 1e+21], "seebeck_coefficient_microvolt_per_K": {"300 K": [542, 345, 161, 54], "600 K": [638, 440, 248, 89], "900 K": [688, 490, 295, 111]}, "seebeck_coefficient_with_scattering_by_density_of_states_microvolt_per_K": {"300 K": [497, 300, 114, 60], "600 K": [592, 394, 206, 92], "900 K": [658, 460, 269, 114]}, "seebeck_coefficient_by_axis_microvolt_per_K": {"a": {"300 K": [564, 368, 189, 61], "600 K": [672, 474, 280, 102], "900 K": [717, 519, 322, 128]}, "b": {"300 K": [516, 318, 122, 82], "600 K": [595, 397, 205, 127], "900 K": [670, 472, 282, 146]}, "c": {"300 K": [543, 346, 161, 44], "600 K": [632, 435, 241, 70], "900 K": [674, 476, 279, 86]}}, "conductivity_over_relaxation_time_1e18_per_ohm_m_s": {"300 K": [0.024, 0.24, 2.2, 16], "600 K": [0.02, 0.19, 1.9, 16], "900 K": [0.018, 0.18, 1.7, 16]}, "conductivity_over_relaxation_time_by_axis_1e18_per_ohm_m_s": {"a": {"300 K": [0.017, 0.17, 1.7, 19], "600 K": [0.018, 0.18, 1.8, 20], "900 K": [0.019, 0.19, 1.9, 20]}, "b": {"300 K": [0.016, 0.16, 1.3, 3.3], "600 K": [0.0095, 0.094, 0.83, 5.0], "900 K": [0.0074, 0.073, 0.69, 6.0]}, "c": {"300 K": [0.039, 0.39, 3.6, 25], "600 K": [0.032, 0.31, 3.0, 23], "900 K": [0.027, 0.27, 2.7, 22]}}, "undoped_seebeck_coefficient_microvolt_per_K": {"900 K": -632}, "undoped_seebeck_coefficient_with_scattering_by_density_of_states_microvolt_per_K": {"900 K": -424}, "undoped_seebeck_coefficient_by_axis_microvolt_per_K": {"a": {"900 K": -822}, "b": {"900 K": -966}, "c": {"900 K": 307}}, "undoped_conductivity_over_relaxation_time_1e18_per_ohm_m_s": {"900 K": 0.00014}, "undoped_conductivity_over_relaxation_time_by_axis_1e18_per_ohm_m_s": {"a": {"900 K": 0.0002}, "b": {"900 K": 0.00012}, "c": {"900 K": 8.4e-05}}, "undoped_carriers_of_each_sign_per_cm3": {"900 K": 1900000000000000.0}, "fermi_level_below_the_valence_band_top_eV": {"300 K": [-0.1, -0.04, 0.03, 0.19], "600 K": [-0.26, -0.14, -0.01, 0.19], "900 K": [-0.44, -0.26, -0.08, 0.18]}, "conductivity_mass_in_electron_masses": {"300 K": [1.2, 1.2, 1.3, 1.8], "600 K": [1.4, 1.4, 1.5, 1.8], "900 K": [1.6, 1.6, 1.6, 1.8]}, "seebeck_mass_in_electron_masses": {"300 K": [1.5, 1.5, 1.5, 1.8], "600 K": [1.5, 1.5, 1.6, 1.6], "900 K": [1.5, 1.5, 1.5, 1.4]}, "highest_power_factor_over_relaxation_time_1e10_W_per_m_K2_s": {"300 K": 5.7, "600 K": 15, "900 K": 22}, "doping_at_that_power_factor_per_cm3": {"300 K": 1e+20, "600 K": 4e+20, "900 K": 5e+20}, "seebeck_coefficient_at_that_power_factor_microvolt_per_K": {"300 K": 153, "600 K": 143, "900 K": 162}, "gap_of_these_bands_eV": 1.86}, "structure": {"cell": {"a": 3.518, "b": 20.508, "c": 13.829}, "sites": [["Si", "4a", 0, 0.0599, 0], ["Si", "4a", 0, 0.1707, 0.0416], ["Si", "4a", 0, 0.202, 0.6129], ["Si", "4a", 0, 0.205, 0.4438], ["Si", "4a", 0, 0.4326, 0.9288], ["Si", "4a", 0, 0.4356, 0.0981], ["P", "4a", 0, 0.0004, 0.6401], ["P", "4a", 0, 0.1138, 0.3521], ["P", "4a", 0, 0.2311, 0.9018], ["P", "4a", 0, 0.3106, 0.6423], ["P", "4a", 0, 0.3444, 0.1897], ["P", "4a", 0, 0.4589, 0.3993]], "relaxed_in": "r²SCAN+rVV10", "starting_structure": "a measured one from the Crystallography Open Database"}, "ground_state": {"method": "r²SCAN+rVV10", "program": "dft", "energy_above_hull_meV_per_atom": 0, "magnetic_order": "none"}, "notes_on_the_results": {"notes": ["The bands are r²SCAN's, corrected by a fit to HSE06's own levels at 48 k-points. Near the edges the fit misses a point that is left out of it by about 5 meV, on average.", "The bands have a gap of 1.86 eV, against a gap of 1.44 eV in r²SCAN with spin–orbit coupling.", "The sums count the calculated bands' states within 1.2 eV of the band edges, with BoltzTraP2's limit on the Fermi function's argument (fd._FD_XMAX) set to 60. For the second set, our script finds the mean squared velocity at each energy in bins of 0.005 meV, on up to eight randomly shifted k-meshes.", "BoltzTraP2 interpolated the bands from 644 k-points that symmetry leaves distinct, and misses further points near the edges by about 1 meV. The crystal's lattice planes lie up to 13.8 Å apart, so each k-point near a band edge was put on a line of 12 across the zone, at right angles to those planes. As a check, the sums were repeated with lines of half as many, and with a Fourier series that is smoother from one line to the next, each time with other random shifts. That changes the given tables of Seebeck coefficients and conductivities by 5% or less, with a coefficient's size taken as at least 86 μV/K and at most 500.", "The undoped values hang on the gap, and the coefficient above all on the assumption that electrons and holes have the same relaxation time. At 900 K they hold only for a perfect crystal, since a real one's defects can outnumber so few carriers. At 300 and 600 K so few carriers cross the gap that they aren't given."]}, "run_times": {"this_property": ["r²SCAN single point (24 atoms, 20 k-points): 20 s on 4 vCPUs (AMD EPYC).", "r²SCAN single point (24 atoms, 135 k-points): 18 s on 16 vCPUs (AMD EPYC).", "r²SCAN single point with band energies, 3 runs (24 atoms, 20 k-points): from 9 s (bands at 15 k-points) to 26 s (bands at 67 k-points) on 16 vCPUs (AMD EPYC), summing to 50 s.", "r²SCAN+SOC single point with band energies, 11 runs (24 atoms, 20 k-points): from 20 s (bands at 6 k-points) to 3.9 min (bands at 99 k-points) on 16 vCPUs, summing to 18 min.", "Gaussian-process model of a hybrid's correction to the bands, 4 runs: 3 to 4 s each on 4 vCPUs (AMD EPYC), summing to 15 s.", "HSE06+SOC single point with band energies, 3 runs (24 atoms, 10 k-points, light settings): from 7.9 min (bands at 12 k-points) to 12 min (bands at 18 k-points) on 16 vCPUs (AMD EPYC), summing to 28 min.", "BoltzTraP2, band interpolation and Boltzmann transport, 3 runs (24 atoms, 34 bands): from 22 s to 28 s (both of those: 644 irreducible k-points) on 4 vCPUs (Intel Xeon), summing to 75 s.", "Together these used 13 vCPU-hours."]}}